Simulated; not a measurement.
{"formula": "PtCu5", "space_group": "Cmmm", "property": "relaxed structure and formation energy", "method": {"name": "r²SCAN", "program": "dft", "known_error": "On alloys and other crystals with few anions or none in our tests, it missed measured formation enthalpies by 0.05 eV per atom and volumes by 1.5% on average. Its competing phases and elements may have used any of our builds. Put on one zero, their energies agreed within 0.13 meV per atom in nine of ten, but about one magnetic run in fifty ended in another state."}, "notes": ["A learned potential took the relaxation's first steps, and DFT finished it. No distortion of lower symmetry was looked for, except any that an order of spins or orbitals brings, so the crystal may be unstable against one.", "The values with spin–orbit coupling rest on a further run, with no atom moved. All the others leave it out.", "The hull is built from a list of measured and predicted phases of these elements, in the same method. Most of those were relaxed by a learned potential and then loosely by DFT, which in a few left the potential's cell as it was.", "In our tests the cohesive energies of 22 transition metals missed by 0.4 eV per atom on average, and a compound carries its elements' errors in proportion.", "The states at the Fermi level are averaged over about 0.1 eV.", "A label such as Cu1 counts that element's sites, in the structure's order.", "The formation energy is relative to fcc Pt and fcc Cu.", "Our list of phases has no other structure of this formula, so none was compared."], "structure": {"cell": {"a": 3.687, "b": 10.805, "c": 3.662}, "sites": [["Pt", "2a", 0, 0, 0], ["Cu", "2c", 0.5, 0, 0.5], ["Cu", "4i", 0, 0.3294, 0], ["Cu", "4j", 0, 0.1703, 0.5]], "relaxed_in": "r²SCAN", "before_relaxation": {"source": "a calculated one from the Alexandria database", "space_group": "Cmmm", "cell": {"a": 3.733, "b": 10.963, "c": 3.7}, "sites": [["Pt", "2a", 0, 0, 0], ["Cu", "2c", 0.5, 0, 0.5], ["Cu", "4i", 0, 0.3298, 0], ["Cu", "4j", 0, 0.1698, 0.5]]}}, "values": {"formation_energy_eV_per_atom": -0.105, "energy_above_hull_meV_per_atom": 7, "cohesive_energy_eV_per_atom": 4.3, "band_gap_eV": 0.0, "states_at_fermi_level_per_eV_per_atom": 0.28, "unenhanced_sommerfeld_coefficient_mJ_per_K2_per_mol_of_atoms": 0.66, "density_g_per_cm3": 11.67, "volume_Å3_per_atom": 12.16, "magnetic_order": "none", "formation_energy_with_spin_orbit_eV_per_atom": -0.097, "band_gap_with_spin_orbit_eV": 0.0, "states_at_fermi_level_with_spin_orbit_per_eV_per_atom": 0.29, "dimensions_of_bonding": 3, "is_polar": false, "nearest_neighbours_Å": {"Cu–Cu": 2.51, "Pt–Cu": 2.6}, "neighbours": {"Pt": "12 Cu (8 at 2.60 and 4 at 2.61 Å) [cuboctahedron]", "Cu1": "4 Pt at 2.60 Å and 8 Cu at 2.60 Å [cuboctahedron]", "Cu2": "10 Cu (2 at 2.51, 2 at 2.52 and 6 at 2.60 Å) and 2 Pt at 2.61 Å [cuboctahedron]", "Cu3": "10 Cu (2 at 2.51, 2 at 2.52 and 6 at 2.60 Å) and 2 Pt at 2.60 Å [cuboctahedron]"}, "shortest_distances_of_other_pairs_Å": {"Pt–Pt": 3.66}, "lowest_mixture_of_other_formulas": [{"formula": "PtCu7", "space_group": "Fm-3m", "share_of_atoms": 0.667, "formation_energy_eV_per_atom": -0.088, "structure_is_from": "Alexandria"}, {"formula": "PtCu3", "space_group": "Pm-3m", "share_of_atoms": 0.333, "formation_energy_eV_per_atom": -0.158, "structure_is_from": "the Materials Project"}], "energy_above_that_mixture_meV_per_atom": 7}, "notes_on_the_results": {"notes": ["The relaxed crystal is itself among the listed phases, one from Alexandria.", "No lower state came from starting with parallel or opposed spins."]}, "run_times": {"relaxation_and_ground_state": ["The learned potential PET-MAD, first guess at the structure, which DFT may not use (6 atoms): 11 s on 4 vCPUs (Intel Xeon).", "r²SCAN single point, 11 runs: from 8 s (6 atoms, 480 k-points, light settings) to 27 s (12 atoms, 240 k-points, spin-polarised, light settings) on 4 vCPUs (Intel Xeon), summing to 2.6 min.", "r²SCAN single point, 2 runs (12 atoms, spin-polarised, light settings): 10 s (270 k-points) and 26 s (240 k-points) on 16 vCPUs.", "r²SCAN relaxation (6 atoms, 540 k-points, 7 steps): 16 s on 4 vCPUs (Intel Xeon).", "r²SCAN relaxation (6 atoms, 1,200 k-points, 4 steps): 10 s on 16 vCPUs (Intel Xeon).", "r²SCAN single point with band energies (6 atoms, 648 k-points, bands at 485 k-points): 20 s on 16 vCPUs (Intel Xeon).", "r²SCAN single point with density of states (6 atoms, 256 k-points, 2,048-point k-mesh for the density of states): 13 s on 4 vCPUs (Intel Xeon).", "r²SCAN+SOC single point with density of states (6 atoms, 256 k-points, 2,048-point k-mesh for the density of states): 19 s on 16 vCPUs (Intel Xeon).", "Together these used 36 vCPU-minutes."]}}